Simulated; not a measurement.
{"kind": "the pinning of a ferroelectric domain wall by a point defect", "material": "HfO₂", "phase": "the polar orthorhombic phase (Pca2₁), with its long axis a, its polar and spacer layers of oxygen stacked along b, and its polar axis c. Its non-polar parent is taken as the cubic fluorite", "condition": "on its own relaxed lattice", "wall": "180° wall on (010), with the tetragonal pattern reversed and the polar layers in register, which is locally Pbca", "domains": "B is A under the operation (a,b,−c) about a cation's site of the cubic fluorite. The tetragonal pattern is the oxygen columns' alternating shift along a.", "route": "As the wall moves, the threefold oxygens pass through the cations' plane, into the next tetrahedron along c. A layer that is half switched shears towards the monoclinic phase, and isn't counted as a form of this wall.", "defect": "Zr in place of Hf, neutral", "site": "at (0, 0, 0) of the non-polar parent's cell", "method": "Plane-wave PAW DFT at 0 K, with no applied field and no zero-point energy, in our DFT code, whose builds are named with the runs below. The main method is r²SCAN+rVV10, on whose forces the structures were relaxed. The periodic cell has 168 sites and two walls, and is 35 Å long. Its vectors are held at the clean cell's, midway through a step. The defect repeats every 7.3 Å along the wall, one to 53 Å², and every energy is for that area. One wall was put at 4 places, 5.0 Å apart. At each, the defect began on its own site, wherever the switching had carried that, and its diffusion wasn't searched. Deep in a domain the defect lies 11.3 Å or more from either wall. Each time DFT relaxed it, the learned potential PET-MAD then relaxed 11 shaken copies, and DFT tried the lowest other forms that it found, and those from the wall's other places, if any. PET-MAD also relaxed up to 10 starts each time with one nearby oxygen moved by about 1 Å. DFT tried up to three low forms from those, and any like forms from the other places, short of a hop, which lowered none of the structures. A wall's stated distance leaves out any slide or lean of under a fifth of a step. At its lowest place, the host's moves and any empty site count from a clean cell whose wall lies only about there, which can shift them by 0.1 Å or more. A climbing elastic band joins each place to the next. It began on the clean wall's path, and on another too where PET-MAD found a lower one from other orders of the moving rows. The values in r²SCAN, PBEsol, LDA and HSE06 are single points on the main method's structures, stretched to each one's own lattice, which tend to agree better than separate relaxations would. Our DFT code's energies are on a shifted 2×2×1 k-mesh, at a cutoff of 540 eV (510 in HSE06). Its search for lower electronic states was on for each of those points, which were closed shells, without spin.", "numerical_checks": "For 55 cases in AlN, GaN and ZnO, a cell of 1.5 or 2 times the area, with longer columns, changed 54 bindings by 0.012 eV on average (7% of their mean size, and 0.15 eV at most, though some under 0.04 eV rose by half or more), and one by 0.22 eV, or 46% (GaN's N vacancy with a charge of +3, which took another form in the wider cell). But the barrier through the defect, less the clean wall's, fell in 46 of the 47 that have one, on average by about 100% of its mean size, and in nine enough to change its sign. For three defects in PbTiO₃, at 2.25 times the area, those two changes were 27% and 87%. For six at HfO₂'s Pbca wall, at twice the area, they were 7% and 104%, and for a charged vacancy the second changed sign. At another of HfO₂'s (010) walls three bindings fell by 8 to 38%, most for a charged vacancy that had held the wall partway through a step. So barriers, and such bindings, hold only for the cell that is named. Other walls of fluorites, and the niobates, hadn't been compared so. In 16 cases VASP's bindings on the same structures differed by 4% on average. Three times as many shaken copies changed none of 15 defects in AlN, HfO₂ and PbTiO₃ by over 1 meV, but shakes can miss a lower form altogether. Only fluorites can have had such starts, and the method says if they did. ", "series": ["The 180° wall on (010), with the tetragonal pattern reversed and the polar layers in register, which is locally Pbca, moving so that the threefold oxygens pass through the cations' plane, into the next tetrahedron along c, in HfO₂, on its own relaxed lattice, with a defect at (0, 0, 0) of the non-polar parent's cell, in a supercell of 168 sites, changing the defect", "The 180° wall on (010), with the tetragonal pattern reversed and the polar layers in register, which is locally Pbca, moving so that the threefold oxygens pass through the cations' plane, into the next tetrahedron along c, in HfO₂, with Zr in place of Hf, neutral, at (0, 0, 0) of the non-polar parent's cell, changing the biaxial strain", "The 180° wall on (010), with the tetragonal pattern reversed and the polar layers in register, which is locally Pbca, moving so that the threefold oxygens pass through the cations' plane, into the next tetrahedron along c, with Zr in place of a cation, neutral, at (0, 0, 0) of the non-polar parent's cell, in a supercell of 168 sites, changing the crystal"], "lab_check": "No measured wall energy, barrier or binding energy was found for HfO₂ or ZrO₂, so these values are unchecked. Of the first twelve 180° walls calculated in Hf₀.₅Zr₀.₅O₂, the main method's lowest is the one that is locally Pbca, which is the one that has been imaged (PMC8814215). That is a weak test, since earlier calculations agree. A preprint's line scans find more La at two of HfO₂'s walls than in the domains (arXiv:2603.15041), and our mark, set beforehand, was that La paired with a vacancy binds by over 0.05 eV at more than half of the walls. It does so at four of the six that were calculated, one of them by only 0.07 eV, and the other two give no binding, since the vacancy hops. That too is weak, as it tests only a sign, and our rule for telling a hop was settled after those runs.", "frame": "The wall lies in the xy plane, with the domain A above it and B below, and a step moves it upwards, so that B grows. From the non-polar parent, A's cations are shifted against its anions towards +x, and B's towards −x, and at a 90° wall both towards +z as well. A row is a line of atoms along x.", "meanings": "The binding energy is how far the lowest of the wall's places lies below the defect deep in the domain that it prefers. It's about zero or negative for a defect that repels the wall. The highest climb is the largest rise from any place to a later one as the wall passes, where steps beyond those calculated are taken to have the clean barrier.", "binding_energy_eV": {"r²SCAN+rVV10": 0.001, "r²SCAN": 0.001, "PBEsol": 0.0, "LDA": 0.001, "HSE06": 0.0}, "energy_deep_in_B_less_that_deep_in_A_eV": {"r²SCAN+rVV10": 0.0, "r²SCAN": 0.001, "PBEsol": 0.0, "LDA": 0.0, "HSE06": 0.001}, "clean_wall's_barrier_eV": {"r²SCAN+rVV10": 0.826, "r²SCAN": 0.856, "PBEsol": 0.806, "LDA": 0.84, "HSE06": 0.93}, "barrier_of_the_step_through_the_defect_upwards_and_downwards_eV": {"r²SCAN+rVV10": [0.833, 0.826], "r²SCAN": [0.864, 0.858], "PBEsol": [0.812, 0.806], "LDA": [0.846, 0.84], "HSE06": [0.933, 0.93]}, "highest_climb_to_pass_the_defect_upwards_and_downwards_eV": {"r²SCAN+rVV10": [0.835, 0.833], "r²SCAN": [0.864, 0.863], "PBEsol": [0.813, 0.812], "LDA": [0.848, 0.847], "HSE06": [0.935, 0.934]}, "agreement": "Every method puts the defect's binding energy to the wall within 0.02 of zero. Every method puts the barrier of the step through the defect, as the mean of its two directions, less the clean wall's within 0.02 of zero. Every method puts the highest climb to pass the defect, in the harder direction, less the clean wall's barrier within 0.02 of zero.", "as_the_wall_passes": {"states": ["defect deep in A", "wall 8.8 Å below the defect", "top of band 1", "wall 3.8 Å below the defect", "top of band 2", "wall 1.2 Å above the defect", "top of band 3", "wall 6.3 Å above the defect", "defect deep in B"], "energies_eV": {"r²SCAN+rVV10": [0.0, 0.0, 0.822, -0.001, 0.832, 0.005, 0.834, 0.001, 0.0], "r²SCAN": [0.0, 0.0, 0.852, -0.001, 0.863, 0.005, 0.863, 0.002, 0.001], "PBEsol": [0.0, 0.0, 0.803, 0.0, 0.811, 0.005, 0.813, 0.002, 0.0], "LDA": [0.0, 0.0, 0.836, -0.001, 0.846, 0.006, 0.848, 0.002, 0.0], "HSE06": [0.0, 0.0, 0.928, 0.0, 0.934, 0.004, 0.935, 0.002, 0.001]}}, "in_r²SCAN+rVV10": {"clean_wall_energy_mJ_per_m2": -39, "single_domain": {"lattice_Å": {"a": 5.231, "b": 5.018, "c": 5.043}, "change_of_polarisation_as_the_wall_passes_by_Berry_phases_µC_per_cm2": 136.1}, "deep_in_A": {"Zr in place of Hf": {"distances_to_the_nearest_counter_ions_Å": [2.03, 2.13, 2.14, 2.15, 2.16, 2.23, 2.24, 3.25], "Bader_charge": 2.69}, "furthest_move_of_a_host_atom": "O, by 0.02 Å"}, "deep_in_B": {"Zr in place of Hf": {"distances_to_the_nearest_counter_ions_Å": [2.03, 2.13, 2.14, 2.15, 2.16, 2.23, 2.24, 3.25], "Bader_charge": 2.69}, "furthest_move_of_a_host_atom": "O, by 0.02 Å"}, "at_the_lowest_of_the_wall's_places": {"Zr in place of Hf": {"distances_to_the_nearest_counter_ions_Å": [2.04, 2.13, 2.13, 2.16, 2.17, 2.23, 2.24, 3.29], "Bader_charge": 2.69}, "furthest_move_of_a_host_atom": "O, by 0.02 Å"}}, "from_the_last_filled_level_to_the_first_empty_one_on_the_k-mesh_deep_in_A_deep_in_B_and_at_the_lowest_place_eV": {"r²SCAN+rVV10": [5.06, 5.06, 5.0], "HSE06": [6.2, 6.2, 6.14], "with_the_walls_and_no_defect": {"r²SCAN+rVV10": 5.1, "HSE06": 6.25}}, "structure_in_r²SCAN+rVV10": {"about": "The atoms within 3.9 Å of the defect at the lowest of the wall's places, in Å from it.", "atoms": ["Zr 0.000 0.000 0.000", "O 0.673 -0.834 -1.738", "O -1.270 -1.407 0.971", "O 0.661 1.788 -0.957", "O 1.262 1.069 1.385", "O -1.880 0.504 -0.955", "O 1.262 -1.559 0.971", "O -1.269 1.220 1.384", "O -1.848 -2.112 -1.720", "O 3.173 0.501 -0.954", "Hf 2.518 2.274 0.007", "Hf -2.527 2.272 0.006", "Hf 2.520 -0.341 2.337", "Hf -2.526 -0.339 2.336", "O 0.680 -0.853 3.314", "Hf -0.004 -2.615 2.338", "Hf -0.003 2.619 2.335", "O 0.651 -3.448 -0.952", "Hf -2.505 -0.350 -2.685", "Hf 2.544 -0.350 -2.686", "Hf 0.018 -2.608 -2.688", "Hf 0.017 2.628 -2.687", "Hf 2.516 -2.960 0.006", "Hf -2.525 -2.957 0.007"]}, "run_times": ["r²SCAN+rVV10 relaxation of the unit cell in our DFT code, with starts or steps proposed by the learned potential PET-MAD, and its Berry phases (12 atoms): 73 s on 8 vCPUs (AMD EPYC).", "r²SCAN+rVV10 relaxations and elastic bands of a clean wall in our DFT code, with starts or steps proposed by the learned potential PET-MAD (84 atoms): 2,595 s on 8 vCPUs (AMD EPYC).", "r²SCAN+rVV10 single points in our DFT code, with a search for lower electronic states, 3 runs (84 to 168 atoms): 558 to 2,291 s each on 8 vCPUs (AMD EPYC).", "r²SCAN+rVV10 relaxations and elastic bands of the clean wall in the defect's cell, in our DFT code, with starts or steps proposed by the learned potential PET-MAD (168 atoms): 2,444 s on 16 vCPUs (AMD EPYC).", "r²SCAN+rVV10 relaxations of the defect with the wall at one place, in our DFT code, with starts or steps proposed by the learned potential PET-MAD, 6 runs (168 atoms): 210 to 261 s each on 8 vCPUs (AMD EPYC).", "r²SCAN+rVV10 relaxations in our DFT code, where the defect's forms at the wall's places differed, from each other's: 6 s on 8 vCPUs (AMD EPYC).", "a search by the learned potential PET-MAD for forms of the defect with one anion moved far, and r²SCAN+rVV10 relaxations in our DFT code of any low ones, 6 runs: 85 to 657 s each on 16 vCPUs (AMD EPYC, Intel Xeon).", "r²SCAN+rVV10 elastic bands of one step of the wall, in our DFT code, with starts or steps proposed by the learned potential PET-MAD, 3 runs (168 atoms): 1,499 to 1,556 s each on 8 vCPUs (AMD EPYC).", "r²SCAN relaxation of the unit cell in our DFT code, with starts or steps proposed by the learned potential PET-MAD, and its Berry phases (12 atoms): 61 s on 8 vCPUs (AMD EPYC).", "r²SCAN single points in our DFT code, with a search for lower electronic states, 2 runs (168 atoms): 1,211 to 1,913 s each on 8 vCPUs (AMD EPYC).", "PBEsol relaxation of the unit cell in our DFT code, with starts or steps proposed by the learned potential PET-MAD, and its Berry phases (12 atoms): 63 s on 8 vCPUs (AMD EPYC).", "PBEsol single points in our DFT code, with a search for lower electronic states, 2 runs (168 atoms): 417 to 505 s each on 8 vCPUs (AMD EPYC).", "LDA relaxation of the unit cell in our DFT code, with starts or steps proposed by the learned potential PET-MAD, and its Berry phases (12 atoms): 55 s on 8 vCPUs (AMD EPYC).", "LDA single points in our DFT code, with a search for lower electronic states, 2 runs (168 atoms): 275 to 508 s each on 8 vCPUs (AMD EPYC).", "HSE06 relaxation of the unit cell in our DFT code, with starts or steps proposed by the learned potential PET-MAD (12 atoms): 63 s on 8 vCPUs (AMD EPYC).", "HSE06 single points in our DFT code, with a search for lower electronic states, 2 runs (168 atoms): 107 to 186 s each on one H200."]}